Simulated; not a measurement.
{"formula": "LaSc3Al8", "space_group": "R3m", "property": "orbital make-up of the electronic states", "method": {"name": "r²SCAN, with Löwdin's projections of the states", "program": "our DFT code", "known_error": "In our tests on 61 crystals, our DFT code and VASP agreed within 0.05 eV on a centre and 1 point on a share nine times in ten, but another choice of orbitals often changes a share by 10 to 60% of itself, and typically moves a centre by 0.1 eV, or by 0.3 for an early metal's d and 0.7 for a metal's p."}, "notes": ["Our DFT code projects the states on free atoms' orbitals, made orthogonal by Löwdin's method, and our own script averages over energy, so counts and shares are approximate.", "A shell's centre is the mean energy of the middle 80% of its filled states, over all its element's atoms, and its marks are the means around their 10% and 90% points. Its count includes its share of the bonds, so a formally empty shell has one too.", "Energies are from the Fermi level, and states are counted down to −12 eV, or −17 for La 5d, Sc 3d and Al 3p. A shell may have gaps between its marks, so its centre is a mean and needn't be a level. Weight in a distant band can pull a mark far out, and the centre too.", "Densities of states are of both spins, and are converged to about 5%, except beside narrow peaks and in dips. Those at the Fermi level are averaged over about 0.1 eV, so beside a steep edge they take in its tail.", "The rest of the states lies in shells that aren't named, such as most elements' outer s, or in no orbital, as between the atoms. Most metals' empty p shells aren't projected on, so their neighbours' counts and shares take in part of that weight.", "The d shells of La and Sc are wide enough to take in part of the neighbours' states, so their weight in the filled states and at the Fermi level can be too high.", "The f shell of La is empty in the free atom, so its count is mixed in from other states, and its weight in the filled states and at the Fermi level depends much on the projection."], "values": {"filled_shells": {"La 5d": {"electrons_per_atom": 2.7, "centre_eV": -2.12, "lower_mark_eV": -5.5, "upper_mark_eV": -0.3}, "La 4f": {"electrons_per_atom": 0.2, "centre_eV": -1.38, "lower_mark_eV": -3.9, "upper_mark_eV": -0.2}, "Sc 3d": {"electrons_per_atom": 1.8, "centre_eV": -1.39, "lower_mark_eV": -4.5, "upper_mark_eV": -0.1}, "Al 3p": {"electrons_per_atom": 2.3, "centre_eV": -3.26, "lower_mark_eV": -7.5, "upper_mark_eV": -0.7}}, "states_at_the_fermi_level_per_eV_per_atom": 0.58, "mean_states_per_eV_per_atom_in_ranges_from_the_fermi_level": {"−1.5 to 0 eV": 0.53, "−0.3 to 0 eV": 0.69, "0 to 0.3 eV": 0.43, "0 to 1.5 eV": 0.58}, "shares_at_the_fermi_level_percent": {"Sc 3d": 44, "Al 3p": 31, "La 5d": 13, "La 4f": 1, "the rest": 11}, "states_at_the_fermi_level_per_eV_per_atom_of_its_element": {"La 5d": 0.9, "La 4f": 0.073, "Sc 3d": 1.03, "Al 3p": 0.27}}, "structure": {"cell": {"a": 5.44, "c": 26.954}, "sites": [["La", "3a", 0, 0, 0], ["Sc", "3a", 0, 0, 0.1265], ["Sc", "3a", 0, 0, 0.501], ["Sc", "3a", 0, 0, 0.6218], ["Al", "3a", 0, 0, 0.3119], ["Al", "3a", 0, 0, 0.8134], ["Al", "9b", 0.1655, 0.8345, 0.3999], ["Al", "9b", 0.168, 0.832, 0.8933]], "relaxed_in": "r²SCAN", "starting_structure": "a calculated one from the Alexandria database"}, "ground_state": {"method": "r²SCAN", "program": "our DFT code", "energy_above_hull_meV_per_atom": 39, "magnetic_order": "none"}, "notes_on_the_results": {"notes": ["Within 1.5 eV of the Fermi level the density of states, per eV and atom and averaged over about 0.1 eV, is highest (0.86) at +1.45 eV. Within 1.5 eV of the Fermi level it is lowest (0.32) at +0.45 eV."]}, "run_times": {"this_property": ["Our DFT code, r²SCAN single point with density of states (12 atoms, 8×8×8 k-mesh, 14×14×14 k-mesh for the density of states): 45 s on 16 vCPUs (AMD EPYC)."]}}